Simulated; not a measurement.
{"formula": "KLiPbF6", "space_group": "P-31c", "property": "orbital make-up of the electronic states", "method": {"name": "r²SCAN, with Löwdin's projections of the states", "program": "our DFT code", "known_error": "In our tests on 61 crystals, our DFT code and VASP agreed within 0.05 eV on a centre and 1 point on a share nine times in ten, but another choice of orbitals often changes a share by 10 to 60% of itself, and typically moves a centre by 0.1 eV, or by 0.3 for an early metal's d and 0.7 for a metal's p."}, "notes": ["Our DFT code projects the states on free atoms' orbitals, made orthogonal by Löwdin's method, and our own script averages over energy, so counts and shares are approximate.", "A shell's centre is the mean energy of the middle 80% of its filled states, over all its element's atoms, and its marks are the means around their 10% and 90% points. Its count includes its share of the bonds, so a formally empty shell has one too.", "What a shell has below the lowest energy that is counted, as in the 2s bands of N, O and F, is left out, so its count can be short.", "Energies are from the valence-band top, and states are counted down to −12 eV, or −17 for K 3p and Pb 6s. A shell may have gaps between its marks, so its centre is a mean and needn't be a level. Weight in a distant band can pull a mark far out, and the centre too.", "The shares of the highest filled and the lowest empty state are means over any states that are degenerate with them. Those within 0.3 eV can differ, since a flatter band nearby can outweigh that state.", "The rest of the states lies in shells that aren't named, such as most elements' outer s, or in no orbital, as between the atoms. Most metals' empty p shells aren't projected on, so their neighbours' counts and shares take in part of that weight.", "These states are calculated without spin–orbit coupling, which would split Pb 6p.", "The remaining notes are on the crystal's structure and ground state.", "The gap of a halide in r²SCAN is typically 25 to 35% too narrow, by our tests."], "structure": {"cell": {"a": 5.433, "c": 11.491}, "sites": [["K", "2b", 0, 0, 0], ["Li", "2c", "1/3", "2/3", 0.25], ["Pb", "2d", "2/3", "1/3", 0.25], ["F", "12i", 0.0048, 0.3747, 0.1508]], "relaxed_in": "r²SCAN", "starting_structure": "a calculated one from the Alexandria database"}, "values": {"filled_shells": {"K 3p": {"electrons_per_atom": 6.0, "centre_eV": -8.46, "lower_mark_eV": -8.5, "upper_mark_eV": -8.4}, "Pb 6s": {"electrons_per_atom": 0.8, "centre_eV": -5.35, "lower_mark_eV": -5.4, "upper_mark_eV": -5.3}, "Pb 6p": {"electrons_per_atom": 0.7, "centre_eV": -2.22, "lower_mark_eV": -2.4, "upper_mark_eV": -1.5}, "F 2p": {"electrons_per_atom": 5.6, "centre_eV": -0.79, "lower_mark_eV": -2.4, "upper_mark_eV": -0.1}}, "shares_within_0.3_eV_of_the_valence_band_top_percent": {"F 2p": 98, "the rest": 2}, "shares_within_0.3_eV_of_the_conduction_band_bottom_percent": {"F 2p": 39, "Pb 6s": 39, "the rest": 22}, "shares_of_the_highest_filled_state_percent": {"F 2p": 96, "the rest": 4}, "shares_of_the_lowest_empty_state_percent": {"F 2p": 36, "Pb 6s": 35, "the rest": 29}}, "ground_state": {"method": "r²SCAN", "program": "our DFT code", "energy_above_hull_meV_per_atom": 16, "magnetic_order": "none"}, "notes_on_the_results": {"notes": ["The highest energy at which K 3p holds most of the states is −8.40 eV, and the next band begins 3.00 eV above that."]}, "run_times": {"this_property": ["Our DFT code, r²SCAN single point with density of states (18 atoms, 108 k-points, 720-point k-mesh for the density of states): 22 s on 16 vCPUs (Intel Xeon)."]}}